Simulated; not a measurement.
{"formula": "Mo2O3(PO4)2", "space_group": "Pnma", "property": "relaxed structure and formation energy", "method": {"name": "r²SCAN", "program": "dft", "known_error": "On oxides and halides in our tests, it missed measured formation enthalpies by 0.07 eV per atom and volumes by 1% on average. Its competing phases and elements may have used any of our builds. Put on one zero, their energies agreed within 0.13 meV per atom in nine of ten, but about one magnetic run in fifty ended in another state."}, "notes": ["A learned potential took the relaxation's first steps, and DFT finished it. No distortion of lower symmetry was looked for, except any that an order of spins or orbitals brings, so the crystal may be unstable against one.", "The hull is built from a list of measured and predicted phases of these elements, in the same method. Most of those were relaxed by a learned potential and then loosely by DFT, which in a few left the potential's cell as it was.", "In our tests the cohesive energies of 22 transition metals missed by 0.4 eV per atom on average, and a compound carries its elements' errors in proportion.", "A label such as Mo1 counts that element's sites, in the structure's order.", "A crystal with this formula and space group has been made, but this one began from another, predicted structure, and needn't have the same arrangement of atoms.", "The formation energy is relative to bcc Mo, black P (measured enthalpies usually start from red P or else from white P, which lies higher) and O₂ molecules.", "The gap in r²SCAN is typically 20 to 30% too narrow, by our tests."], "structure": {"cell": {"a": 15.944, "b": 6.25, "c": 8.05}, "sites": [["Mo", "4c", 0.0624, 0.25, 0.2334], ["Mo", "4c", 0.1983, 0.25, 0.5897], ["P", "4c", 0.244, 0.25, -0.0044], ["P", "4c", 0.4148, 0.25, 0.588], ["O", "4c", 0.1067, 0.25, 0.6888], ["O", "4c", 0.1524, 0.25, 0.0335], ["O", "4c", 0.159, 0.25, 0.3691], ["O", "4c", 0.2611, 0.25, 0.8087], ["O", "4c", 0.3283, 0.25, 0.5131], ["O", "4c", 0.4812, 0.25, 0.4517], ["O", "4c", 0.4932, 0.25, 0.1113], ["O", "8d", 0.069, 0.5559, 0.2035], ["O", "8d", 0.2101, 0.556, 0.5742]], "relaxed_in": "r²SCAN", "before_relaxation": {"source": "a guess, made by putting other elements into another crystal's structure, and relaxing or resizing it with learned potentials", "space_group": "Pnma", "cell": {"a": 15.81, "b": 6.269, "c": 8.012}, "sites": [["Mo", "4c", 0.0598, 0.25, 0.236], ["Mo", "4c", 0.1968, 0.25, 0.5985], ["P", "4c", 0.245, 0.25, 0.0055], ["P", "4c", 0.4145, 0.25, 0.5925], ["O", "4c", 0.1046, 0.25, 0.6986], ["O", "4c", 0.1523, 0.25, 0.0423], ["O", "4c", 0.1557, 0.25, 0.3785], ["O", "4c", 0.261, 0.25, 0.8169], ["O", "4c", 0.3269, 0.25, 0.519], ["O", "4c", 0.4799, 0.25, 0.451], ["O", "4c", 0.4885, 0.25, 0.1105], ["O", "8d", 0.0678, 0.5563, 0.2071], ["O", "8d", 0.209, 0.5564, 0.5839]]}}, "values": {"formation_energy_eV_per_atom": -2.188, "energy_above_hull_meV_per_atom": 0, "cohesive_energy_eV_per_atom": 5.47, "band_gap_eV": 2.09, "gap_is_direct": false, "least_direct_gap_eV": 2.17, "density_g_per_cm3": 3.56, "volume_Å3_per_atom": 13.37, "magnetic_order": "none", "dimensions_of_bonding": 3, "is_polar": false, "nearest_neighbours_Å": {"P–O": 1.49, "Mo–O": 1.66}, "neighbours": {"Mo1 and Mo2": "6 O (1 at 1.66 to 1.67 and 5 at 1.88 to 2.16 Å) [MoO₆ octahedron, uneven bonds, angles 77 to 99°]", "P1 and P2": "4 O at 1.49 to 1.55 Å", "O1 and O7": "1 Mo at 1.66 to 1.67 Å", "O2, O4, O5 and O6": "1 P at 1.49 to 1.53 Å and 1 Mo at 1.97 to 2.16 Å (P–O–Mo 140 to 177°)", "O3": "2 Mo at 1.88 and 1.89 Å (145° apart)", "O8 and O9": "1 P at 1.55 Å and 1 Mo at 1.93 Å (P–O–Mo 148 to 149°)"}, "shortest_distances_of_other_pairs_Å": {"Mo–Mo": 3.59}, "lowest_mixture_of_other_formulas": [{"formula": "Mo4O4(PO4)5", "space_group": "C2/c", "share_of_atoms": 0.88, "formation_energy_eV_per_atom": -2.197, "structure_is_from": "the Materials Project"}, {"formula": "MoO3", "space_group": "P2_1/c", "share_of_atoms": 0.107, "formation_energy_eV_per_atom": -2.069, "structure_is_from": "the Materials Project"}, {"formula": "O2", "space_group": "C2/m", "share_of_atoms": 0.013, "formation_energy_eV_per_atom": -0.028, "structure_is_from": "the Materials Project"}], "energy_above_that_mixture_meV_per_atom": -34}, "measured": ["Measured: volume 13.79 Å³/atom (diffraction)."], "notes_on_the_results": {"notes": ["Through its 6 O, each Mo shares corners with 1 Mo (Mo–O–Mo 145°) and 4 P. Through its 4 O, each P shares corners with 4 Mo.", "The MoO₃ in the mixture lies 28 meV per atom below a measured form, which is in space group Pnma (COD 9014987).", "Another structure of this formula, one from the Materials Project in space group P2_1/m, lies 7 meV per atom above the crystal.", "The relaxed crystal is itself among the listed phases, one built by analogy with a form of W₂P₂O₁₁.", "No moments survive from a start with parallel spins.", "The band gap is indirect, from Γ to a point near k = (0, 0.33, 0). The least direct gap lies at a point near k = (0, 0.25, 0). Here k is in the reciprocal axes of the conventional cell."]}, "run_times": {"relaxation_and_ground_state": ["The learned potential PET-MAD, first guess at the structure, which DFT may not use (60 atoms): 19 s on 4 vCPUs (AMD EPYC).", "r²SCAN single point, 2 runs (60 atoms): 22 s (48 k-points) and 26 s (12 k-points, spin-polarised) on 16 vCPUs (Intel Xeon).", "r²SCAN relaxation (60 atoms, 12 k-points, 10 steps): 15 s on 16 vCPUs (AMD EPYC).", "r²SCAN single point with band energies, 2 runs (60 atoms, 12 k-points): 26 s (bands at 23 k-points) and 49 s (bands at 36 k-points) on 16 vCPUs (Intel Xeon).", "Together these used 38 vCPU-minutes."]}}